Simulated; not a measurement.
{"formula": "PtTiO4", "space_group": "I4_1md", "property": "elastic stiffness", "method": {"name": "r²SCAN, from the stresses under strains of about 1% with the atoms relaxed, at 0 K", "program": "dft", "known_error": "In our tests of r²SCAN on semiconductors and insulators without moments, the bulk modulus was typically 6% from the measured one (167 crystals), and the shear modulus 4%, mostly too high (57)."}, "notes": ["The constants are the independent ones, in Voigt's notation, with x along a and y in the plane of a and b.", "The first three moduli are a polycrystal's, as Hill's means of Reuss's and Voigt's bounds, and they give the sound speeds and the Debye temperature. The hydrostatic bulk modulus is a single crystal's, in the limit of zero pressure. The minimum conductivity is Cahill's estimate of what vibrations alone would carry in the same solid fully disordered, at high temperature, and isn't the crystal's.", "An elastically stable crystal can still have unstable vibrations.", "The values leave out spin–orbit coupling."], "caution": "Some of these results are doubtful; see the notes after them.", "structure": {"cell": {"a": 6.497, "c": 6.086}, "sites": [["Pt", "4a", 0, 0, 0], ["Ti", "4a", 0, 0, 0.4932], ["O", "8b", 0, 0.3052, 0.5048], ["O", "8b", 0, 0.3063, 0.9893]], "relaxed_in": "r²SCAN", "starting_structure": "a calculated one from the Alexandria database"}, "values": {"bulk_modulus_GPa": 247, "shear_modulus_GPa": 87.9, "young_modulus_GPa": 236, "poisson_ratio": 0.34, "elastically_stable": true, "elastic_constants_GPa": {"C11": 473, "C12": 35.5, "C13": 198, "C33": 437, "C44": 105, "C66": 23.8}, "density_g_per_cm3": 7.94, "hydrostatic_bulk_modulus_GPa": 244, "bulk_modulus_bounds_GPa": [244, 250], "shear_modulus_bounds_GPa": [65.7, 110], "universal_anisotropy_index": 3.4, "bulk_over_shear_modulus": 2.81, "young_moduli_along_x_y_z_GPa": [375, 375, 283], "linear_compressibilities_along_x_y_z_per_TPa": [1.66, 1.66, 0.78], "longitudinal_sound_speed_km_per_s": 6.77, "transverse_sound_speed_km_per_s": 3.33, "mean_sound_speed_km_per_s": 3.74, "debye_temperature_K": 505, "minimum_lattice_thermal_conductivity_W_per_m_K": 1.5}, "ground_state": {"method": "r²SCAN", "program": "dft", "energy_above_hull_meV_per_atom": 18, "magnetic_order": "none"}, "notes_on_the_results": {"notes": ["The crystal is so anisotropic that its polycrystal's shear modulus, and what follows from that, is only a rough guide.", "The remaining notes are on the crystal's structure and ground state.", "In our tests on compounds of Rh, Ir, Pd, Pt or Au with oxygen or a halogen, so narrow a gap in r²SCAN was typically 45 to 65% narrower than HSE06's, which may itself be too wide."]}, "run_times": {"this_property": ["r²SCAN relaxation in a fixed cell for the elastic constants, 4 runs (12 atoms, 192 k-points): from 13 s to 20 s (both of those: 5 steps) on 16 vCPUs (AMD EPYC), summing to 64 s.", "r²SCAN relaxation in a fixed cell for the elastic constants (12 atoms, 192 k-points, 1 step): 13 s on 4 vCPUs (AMD EPYC).", "Together these used 18 vCPU-minutes."]}}